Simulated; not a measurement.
{"formula": "C6H12N2S4", "space_group": "C2/m", "property": "relaxed structure and formation energy", "method": {"name": "r²SCAN+rVV10", "program": "dft", "known_error": "On molecular and organic crystals with hydrogen in our tests, none with a Hubbard U, it put 14 formation energies 0.1 eV per atom below their measured enthalpies, and made volumes 5% too small, on average. Its competing phases and elements may have used any of our builds. Put on one zero, their energies agreed within 0.13 meV per atom in nine of ten, but about one magnetic run in fifty ended in another state."}, "notes": ["The hull is built from a list of measured and predicted phases of these elements, in the same method. Most of those were relaxed by a learned potential and then loosely by DFT, which in a few left the potential's cell as it was.", "The formation energy leaves out zero-point energy, which matters with so much hydrogen.", "The cohesive energy is relative to free atoms, and not to free molecules.", "An organic compound can lie far above the hull and still keep, since its bonds change only over high barriers.", "A label such as C1 counts that element's sites, in the structure's order.", "The formation energy is relative to graphite, H₂ molecules, N₂ molecules and orthorhombic S₈.", "Our list of phases has no other structure of this formula, so none was compared.", "In a crystal of molecules, the gap in r²SCAN+rVV10 was typically 35 to 45% narrower than by G₀W₀ in our tests."], "values": {"formation_energy_eV_per_atom": -0.024, "energy_above_hull_meV_per_atom": 213, "cohesive_energy_eV_per_atom": 4.03, "band_gap_eV": 2.51, "gap_is_direct": false, "least_direct_gap_eV": 2.8, "density_g_per_cm3": 1.54, "volume_Å3_per_atom": 10.79, "magnetic_order": "none", "dimensions_of_bonding": 0, "is_polar": false, "nearest_neighbours_Å": {"C–H": 1.09, "C–N": 1.29, "C–S": 1.74}, "neighbours": {"C1 and C2": "3 H at 1.09 Å and 1 S at 1.80 to 1.81 Å", "C3": "1 N at 1.29 Å and 2 S at 1.74 and 1.76 Å", "H1, H2, H3 and H4": "1 C at 1.09 Å", "N": "1 C at 1.29 Å and 1 N at 1.39 Å (C–N–N 113°)", "S1 and S2": "2 C at 1.74 to 1.81 Å (102 to 103° apart)"}, "lowest_mixture_of_other_formulas": [{"formula": "(NH4)2S5", "space_group": "P2_1/c", "share_of_atoms": 0.469, "formation_energy_eV_per_atom": -0.3, "structure_is_from": "the Materials Project"}, {"formula": "CH4", "space_group": "I-43m", "share_of_atoms": 0.208, "formation_energy_eV_per_atom": -0.258, "structure_is_from": "the Materials Project"}, {"formula": "C", "share_of_atoms": 0.208}, {"formula": "(NH4)2S", "space_group": "Fm-3m", "share_of_atoms": 0.115, "formation_energy_eV_per_atom": -0.377, "structure_is_from": "OQMD"}], "energy_above_that_mixture_meV_per_atom": 213}, "measured": ["Measured at 298 K: a = 10.683 Å, b = 7.193 Å, c = 8.309 Å and β = 117.66° (Driss et al., Acta Crystallographica E, 2008; COD 2218391). The relaxed volume is 8.4% smaller. In the measured cell, the relaxed fractional coordinates put every atom but H within 0.07 Å of its measured place, and every H within 0.23 Å. A measured place of H is often rough, above all where it was found with X-rays, which hardly see H and put it too near the atom that it is bonded to.", "Measured: volume 11.78 Å³/atom (298 K, diffraction)."], "structure": {"cell": {"a": 10.431, "b": 6.857, "c": 8.105, "beta": 116.65}, "sites": [["C", "4i", 0.1355, 0, 0.4192], ["C", "4i", 0.2587, 0, 0.922], ["C", "4i", 0.3456, 0, 0.3021], ["H", "4i", 0.0195, 0, 0.3687], ["H", "4i", 0.3008, 0, 0.8209], ["H", "8j", 0.1808, 0.131, 0.5005], ["H", "8j", 0.1939, 0.1304, 0.9036], ["N", "4i", 0.4276, 0, 0.4781], ["S", "4i", 0.1597, 0, 0.2131], ["S", "4i", 0.4171, 0, 0.142]], "relaxed_in": "r²SCAN+rVV10", "before_relaxation": {"source": "a measured one from the Crystallography Open Database", "space_group": "C2/m", "cell": {"a": 10.683, "b": 7.193, "c": 8.309, "beta": 117.66}, "sites": [["C", "4i", 0.1414, 0, 0.4188], ["C", "4i", 0.2606, 0, 0.929], ["C", "4i", 0.347, 0, 0.3049], ["H", "4i", 0.0426, 0, 0.386], ["H", "4i", 0.2891, 0, 0.835], ["H", "8j", 0.1852, 0.109, 0.4893], ["H", "8j", 0.2052, 0.109, 0.9176], ["N", "4i", 0.4276, 0, 0.4782], ["S", "4i", 0.1625, 0, 0.2166], ["S", "4i", 0.4164, 0, 0.1496]]}}, "notes_on_the_results": {"notes": ["DFT reaches this structure both by itself and after a learned potential has taken the relaxation's first steps. No distortion of lower symmetry was looked for, except any that an order of spins or orbitals brings, so the crystal may be unstable against one.", "Its volume ends 8% smaller than in the measured structure from which it began. The calculation leaves out thermal and zero-point expansion.", "The strongest bonds, judged by their lengths, form separate C₆H₁₂N₂S₄ groups, and the shortest contact between those is H–H at 2.18 Å. Between atoms other than H it is S–S at 3.44 Å.", "No moments survive from a start with parallel spins.", "The band gap is indirect, from Γ to the zone-boundary point k = (1, 0, 0). The least direct gap lies at the zone-boundary point k = (1, 0, 0). Here k is in the reciprocal axes of the conventional cell."]}, "run_times": {"relaxation_and_ground_state": ["The learned potential PET-MAD, first guess at the structure, which DFT may not use (24 atoms): 20 s on 4 vCPUs (AMD EPYC).", "r²SCAN+rVV10 single point, 2 runs (24 atoms, 45 k-points, spin-polarised): 7 to 8 s each on 16 vCPUs (AMD EPYC).", "r²SCAN+rVV10 relaxation, 5 runs (24 atoms): from 7 s (45 k-points, 2 steps) to 15 s (45 k-points, 13 steps) on 16 vCPUs (AMD EPYC), summing to 54 s.", "r²SCAN+rVV10 single point with band energies, 2 runs (24 atoms, 45 k-points): 3 s (bands at 10 k-points) and 8 s (bands at 79 k-points) on 16 vCPUs (AMD EPYC).", "Together these used 23 vCPU-minutes."]}}